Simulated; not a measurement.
{"material": "amorphous Fe₇₇B₁₃Mo₁₀", "nominal_atomic_percent": {"B": 13.0, "Fe": 77.0, "Mo": 10.0}, "how_its_cells_were_made": "The learned potential PET-OMat-S 1.0 cooled 4 melts of about 100 atoms (starting temperature 2700 to 3000 K) at 73 to 83 K/ps, with its pressure corrected to DFT's, to 45% of their starting temperature, and then to 300 K in a few ps. VASP, in r²SCAN at one k-point, with collinear spin from a ferromagnetic start, then relaxed each glass's atoms and volume at 0 K. So fast a quench leaves more disorder than a real glass has, and the composition may really crystallise or unmix.", "cell": "Number 2 of 4. One cell's values scatter about the glass's.", "atoms_in_the_cell": {"B": 14, "Fe": 79, "Mo": 10}, "structure": {"method": "A learned potential's quench, relaxed in r²SCAN by VASP.", "cubic_cell_side_angstrom": 10.58, "positions_angstrom": {"B": [[6.85, 0.52, 7.6], [5.34, 3.43, 8.82], [3.68, 8.51, 4.98], [1.24, 0.87, 4.92], [8.46, 10.18, 5.13], [2.47, 9.97, 10.53], [10.43, 6.55, 5.53], [1.59, 5.18, 8.72], [5.06, 0.58, 7.08], [1.91, 8.18, 8.04], [5.37, 8.57, 5.82], [2.84, 5.88, 9.91], [2.87, 0.76, 1.03], [1.78, 9.63, 7.15]], "Fe": [[7.15, 1.07, 3.38], [8.31, 1.36, 6.16], [4.6, 10.38, 10.52], [3.78, 8.49, 7.13], [1.36, 9.36, 3.75], [6.95, 7.35, 5.02], [7.09, 4.86, 8.52], [3.88, 2.24, 7.29], [7.24, 10.11, 10.02], [7.75, 8.91, 6.65], [2.79, 7.46, 3.37], [8.55, 6.52, 6.86], [3.53, 9.27, 1.76], [6.72, 5.08, 6.14], [1.4, 8.16, 1.17], [9.43, 2.12, 1.8], [8.98, 5.2, 4.76], [1.35, 2.75, 0.93], [8.79, 3.85, 7.12], [0.81, 0.08, 1.33], [2.06, 1.41, 9.67], [7.78, 8.14, 1.11], [3.14, 3.8, 9.27], [9.78, 0.98, 10.26], [7.75, 3.92, 2.3], [1.73, 5.27, 2.28], [9.5, 8.27, 4.92], [1.04, 7.06, 9.47], [5.4, 1.32, 9.0], [2.67, 2.45, 5.2], [3.33, 8.15, 9.68], [2.99, 6.34, 7.84], [6.93, 3.15, 4.74], [3.58, 6.86, 1.12], [8.29, 6.7, 2.95], [6.17, 9.83, 1.68], [0.31, 6.87, 3.45], [10.26, 8.09, 7.63], [6.18, 3.72, 0.11], [5.5, 3.33, 2.57], [7.65, 9.15, 3.49], [6.24, 2.64, 6.93], [9.06, 2.87, 4.12], [9.9, 8.71, 2.37], [10.53, 10.25, 6.23], [2.52, 0.8, 3.16], [5.94, 7.06, 7.57], [0.31, 5.37, 7.05], [1.62, 1.27, 7.22], [10.02, 1.62, 7.99], [10.05, 6.65, 0.94], [0.92, 9.81, 9.11], [9.65, 5.78, 8.97], [8.88, 10.15, 8.3], [0.57, 3.42, 8.77], [3.22, 3.11, 2.93], [8.6, 10.47, 1.49], [4.18, 2.31, 0.32], [6.35, 10.48, 5.62], [6.36, 5.36, 3.79], [4.72, 4.73, 7.39], [3.36, 10.45, 8.43], [5.46, 7.62, 2.82], [3.64, 4.49, 0.91], [5.74, 9.37, 8.25], [10.01, 4.66, 2.32], [1.09, 4.97, 0.1], [9.73, 8.84, 10.33], [5.79, 5.72, 1.49], [5.62, 7.99, 10.57], [7.85, 7.73, 8.99], [4.7, 1.02, 2.21], [7.0, 1.65, 0.92], [4.93, 9.75, 3.82], [4.95, 5.72, 9.63], [4.9, 1.61, 4.6], [4.55, 3.94, 5.1], [2.33, 4.06, 7.01], [4.01, 5.4, 3.15]], "Mo": [[4.39, 6.51, 5.44], [3.21, 10.52, 5.71], [7.74, 2.11, 8.94], [7.82, 5.75, 0.28], [9.24, 3.69, 10.43], [1.74, 5.14, 4.79], [0.19, 2.9, 5.9], [0.84, 2.75, 3.42], [1.68, 7.76, 5.8], [9.92, 0.44, 3.77]]}}, "density": {"method": "The volume that VASP's r²SCAN gave after the learned potential's quench.", "known_error": "Against 31 measured amorphous metals it was 3% high on average, and its root-mean-square error in a change was 9%.", "g_per_cm3": 7.74}}